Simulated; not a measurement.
{"formula": "SnP3O9", "space_group": "P-6c2", "property": "refractive index and optical absorption", "method": {"name": "r²SCAN by independent particles, moved to HSE06's gap, without excitons, local fields, phonons or spin–orbit coupling", "program": "dft", "known_error": "We have no test on magnets, and in our tests on 54 other crystals with direct gaps over 1.2 eV, it missed the refractive index measured below the gap by 3% on average."}, "notes": ["The onsets share the error of HSE06's gap. We have no test on such magnets, and in our tests on 44 magnetic insulators of 3d metals HSE06 missed the measured gap by 0.7 eV on average.", "The remaining notes are on the crystal's structure and ground state.", "r²SCAN can choose the wrong magnetic order, or give one to a crystal that really has none."], "caution": "Some of these results are doubtful; see the notes after them.", "structure": {"cell": {"a": 6.765, "c": 10.203}, "sites": [["Sn", "2a", 0, 0, 0], ["P", "6k", 0.1085, 0.3925, 0.25], ["O", "6k", 0.1021, 0.6247, 0.25], ["O", "12l", 0.2638, -0.0049, 0.1251]], "relaxed_in": "r²SCAN", "starting_structure": "a calculated one from the Materials Project"}, "values": {"refractive_index_at_long_wavelengths": 2.0, "electronic_permittivity": 4.28, "refractive_index_at_589_nm": 1.1, "refractive_index_at_589_nm_by_polarisation": {"across c": 1.65, "along c": 0.0}, "birefringence_at_long_wavelengths": 1.101, "birefringence_at_589_nm": 1.649, "abbe_number": null, "onset_of_direct_absorption_at_1_per_μm_eV": 1.4, "onset_above_band_gap_eV": 0.04, "onset_of_direct_absorption_at_10_per_μm_eV": 1.4, "direct_absorption_at_589_nm_per_μm": 0, "efficiency_of_an_ideal_solar_cell_0.5_μm_thick_by_direct_absorption_percent": 17.0}, "ground_state": {"method": "r²SCAN", "program": "dft", "energy_above_hull_meV_per_atom": 94, "magnetic_order": "antiferromagnetic"}, "notes_on_the_results": {"notes": ["Every transition is moved up by 0.81 eV, which makes the least direct gap 1.40 eV, as in HSE06. The band gap in HSE06 is 1.35 eV, and without phonons nothing is absorbed between the two.", "The transition across r²SCAN's least direct gap is weak: its Kane energy 2|p|²/m is 0.52 eV, as a mean over polarisations (0.01 across c and 1.5 along c). Several states lie at each end, and the Kane energy is summed over those at one end. No transition at that point up to 3.0 eV higher has a mean Kane energy of 1 eV. But absorption is strong just above that gap, so the transition across the least direct gap doesn't describe the edge.", "Some polarisation reaches 1 per μm at 1.40 eV, but from 1.98 to 4.75 eV none does, and only at 4.82 eV do they all. In between, the strongest absorption falls back to 0.00 per μm, at 2.20 eV.", "Up to 8 eV, the mean ε₂, smoothed by 0.1 eV, has peaks of 12 at 1.4 eV, 3.2 at 5.0 eV and 1.7 at 5.7 eV.", "Light of 589 nm lies above the direct gap, so the index there is the real part of a complex one, which we haven't tested and which can change fast with the wavelength. The mean index rises by 0.1333 from 656 to 486 nm, for an Abbe number of 0.7, which doesn't count, since the crystal absorbs at or near those wavelengths.", "The mean indices, the absorption, its onsets and the efficiency are from n and k averaged over the three principal polarisations, whose permittivities are the eigenvalues of the complex tensor. The electronic permittivity is the mean of those eigenvalues in the static limit, and so needn't be the mean index squared. At 589 nm the three polarisations have indices of 0.00, 1.65 and 1.65, and coefficients 4πk/λ of 32, under 0.01 and under 0.01 per μm. Where the polarisations differ much, a real film or powder can be far from their mean, depending on its grains' size and orientation. For the first polarisation, ε₁ is negative, with next to no ε₂, so no transition absorbs that light and it is reflected. The index, which is the real part of a complex one, is then nearly zero. The coefficient only says how fast the light dies away inside the crystal, and counts as zero in the mean. Strong transitions at lower photon energies push at least one polarisation's ε₁ near or below zero there. Local fields and those transitions' lifetimes would move and weaken that resonance, so the values at this wavelength are only rough.", "Sunlight (AM1.5G) offers 34.6 mA/cm² above the band gap of 1.35 eV, of which a film 500 nm thick on a mirror, with no reflection at its front, absorbs 17.8. With only the radiative loss of a perfect absorber with that gap, a film's efficiency would be 17.0%. That is as uncertain as the absorption near the edge.", "At photon energies where a polarisation has a negative ε₁ and an ε₂ under 0.05, it reflects light and hardly absorbs it, so its k counts as zero in the absorption, the onsets and the efficiency. That holds for a uniform film, and for these smeared lines, which have no far tails. Lines with tails could absorb much of that light, and so could a film of very fine grains, unless all three ε₁ are negative. Counting that k would raise the efficiency from 17.0 to 25.9%. Part of the solar current comes from photon energies at which a polarisation has a negative ε₁, and a flat face would reflect over 90% of its light. Leaving those k out would lower the efficiency from 17.0 to 13.9%.", "The shift exceeds the gap that it corrects, so the strength of the absorption near the edge is uncertain. Where that absorption is strong, the index is uncertain too, even at long wavelengths. In a magnet one shift for all transitions is crude, and those within an ion's own shell, which colour many such crystals, are missing. Local fields, which are strong in a molecule or a molecular ion, would lower the index most along its bonds, and can halve the birefringence.", "The remaining notes are on the crystal's structure and ground state.", "Another structure of this formula, one from the Materials Project in space group P312, lies 61 meV per atom below the crystal.", "Where a spin is spread over several atoms, as here, the gap in r²SCAN was typically about half of HSE06's in our tests.", "By the formula's charges, its Sn has a partly filled s shell, so in the real crystal those ions may split into two valences, and have no moments. In our tests the lowest forms of BaBiO₃, SrBiO₃ and BiO₂ had two Bi sites and no moments."]}, "run_times": {"this_property": ["HSE06 single point with band energies (52 atoms, 12 k-points, bands at 6 k-points, spin-polarised): 1.7 min on 32 vCPUs (Intel Xeon).", "r²SCAN single point with independent-particle optics (52 atoms, 72 k-points, 332 bands, k·p interpolation between the k-points, spin-polarised): 7.4 min on 16 vCPUs (Intel Xeon).", "r²SCAN single point with independent-particle optics (52 atoms, 72 k-points, 1 k-point for the optics, 68 empty bands, spin-polarised): 3.0 min on 16 vCPUs (Intel Xeon).", "Together these used 3.7 vCPU-hours."]}}